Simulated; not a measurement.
{"formula": "C7H8MnO7", "space_group": "P3_221", "property": "electronic permittivity and Born charges", "method": {"name": "HSE06 perturbation theory, with the ions held, on the structure from r²SCAN+rVV10, in its magnetic order", "program": "dft", "known_error": "In our tests of HSE06 on 15 magnetic insulators, beside four in which it gave no value or didn't finish, the electronic permittivity was typically 6% from the measured one, and no crystal's mean error was much over 10%, except in two compounds of Eu, whose values were 20 and 51% too high, but no tested crystal was molecular or hydrogen-bonded."}, "notes": ["The indices and the reflectance, at normal incidence, hold well below the gap and above the vibrations, and the polarisability is by Clausius and Mossotti's relation. A single permittivity is a mean over directions, and the single index and the reflectance follow from the mean electronic permittivity. The principal indices are listed lowest first, and the birefringence is their spread.", "Tensors have x along a and y in the plane of a and b, and a Born tensor is that of the atom at its site's listed position, with a row for each direction of the field. An element's sites are numbered in the structure's order.", "The structure's stability wasn't tested in HSE06.", "The remaining notes are on the crystal's structure and ground state.", "Without a U, the gap in r²SCAN+rVV10 of a compound with moments on an open d shell can be several times too narrow.", "r²SCAN+rVV10 can choose the wrong magnetic order, or give one to a crystal that really has none."], "structure": {"cell": {"a": 9.017, "c": 10.733}, "sites": [["Mn", "3a", 0.0305, 0, "2/3"], ["H", "6c", 0.0734, 0.4736, 0.6394], ["H", "6c", 0.128, 0.7492, 0.5506], ["H", "6c", 0.1835, 0.7967, 0.3609], ["H", "6c", 0.3024, 0.736, 0.4178], ["C", "3b", 0.2587, 0, "1/6"], ["C", "3b", 0.4221, 0, "1/6"], ["C", "3b", 0.7297, 0, "1/6"], ["C", "6c", 0.0411, 0.5185, 0.7233], ["C", "6c", 0.0448, 0.6741, 0.725], ["O", "3b", 0.8765, 0, "1/6"], ["O", "6c", 0.0551, 0.2196, 0.9295], ["O", "6c", 0.088, 0.7837, 0.6274], ["O", "6c", 0.1869, 0.7158, 0.421]], "relaxed_in": "r²SCAN+rVV10", "starting_structure": "a measured one from the Crystallography Open Database"}, "values": {"electronic_permittivity": 2.54, "refractive_index": 1.59, "principal_refractive_indices": [1.581, 1.581, 1.617], "birefringence": 0.036, "reflectance_below_the_gap": 0.052, "electronic_polarisability_Å3_per_formula_unit": 20.4, "electronic_permittivity_tensor": [[2.5, 0, 0], [0, 2.5, 0], [0, 0, 2.62]], "born_charges_e": [{"site": "Mn", "mean": 2.59, "tensor": [[2.21, 0, 0], [0, 3.23, -0.47], [0, -0.21, 2.32]]}, {"site": "H1", "mean": 0.11, "tensor": [[0.17, 0.04, 0.06], [0.06, 0.14, -0.01], [0.06, -0.02, 0.01]]}, {"site": "H2", "mean": 0.82, "tensor": [[0.62, -0.02, -0.59], [0.11, 0.21, -0.12], [-0.69, 0.19, 1.62]]}, {"site": "H3", "mean": 0.62, "tensor": [[0.44, -0.07, 0.1], [-0.21, 0.67, -0.35], [0.3, -0.46, 0.76]]}, {"site": "H4", "mean": 0.35, "tensor": [[0.33, -0.08, -0.01], [-0.13, 0.41, -0.02], [0.02, -0.12, 0.32]]}, {"site": "C1", "mean": 2.19, "tensor": [[3.36, 0, 0], [0, 0.58, -0.68], [0, -0.9, 2.63]]}, {"site": "C2", "mean": -0.46, "tensor": [[-1.42, 0, 0], [0, -0.11, 0.14], [0, 0.17, 0.14]]}, {"site": "C3", "mean": 0.8, "tensor": [[2.91, 0, 0], [0, -0.01, -0.19], [0, -0.18, -0.51]]}, {"site": "C4", "mean": -0.15, "tensor": [[-0.11, -0.17, 0.12], [-0.23, -0.08, -0.23], [-0.09, 0.15, -0.26]]}, {"site": "C5", "mean": 0.6, "tensor": [[-0.12, 0.03, 0.36], [0.29, 0.42, -1.39], [-0.06, -0.84, 1.49]]}, {"site": "O1", "mean": -1.83, "tensor": [[-3.59, 0, 0], [0, -0.57, -0.05], [0, -0.07, -1.34]]}, {"site": "O2", "mean": -1.67, "tensor": [[-1.2, 0.55, -0.81], [0.51, -1.8, 0.55], [-0.84, 0.38, -2.0]]}, {"site": "O3", "mean": -1.33, "tensor": [[-0.72, 0.25, 0.17], [0.16, -1.12, 0.83], [0.27, 0.71, -2.14]]}, {"site": "O4", "mean": -0.99, "tensor": [[-0.77, 0.14, 0.2], [0.17, -0.77, 0.24], [0.12, 0.23, -1.43]]}]}, "ground_state": {"method": "r²SCAN+rVV10", "program": "dft", "energy_above_hull_meV_per_atom": 163, "magnetic_order": "antiferromagnetic"}, "run_times": {"this_property": ["HSE06 single point (138 atoms, 4 k-points, spin-polarised): 3.8 min on 16 vCPUs (Intel Xeon).", "HSE06 DFPT permittivity and Born charges with their ground state (138 atoms, 4 k-points, further k-points of its own for the field's response, spin-polarised): 19 min on 32 vCPUs (Intel Xeon).", "Together these used 11 vCPU-hours."]}}